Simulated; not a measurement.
{"formula": "KAuTe2", "space_group": "P4/mbm", "property": "spin–orbit splittings at the band edges", "method": {"name": "r²SCAN with spin–orbit coupling", "program": "dft", "known_error": "In our tests on 11 semiconductors with no atom heavier than tellurium, r²SCAN's split-off energies were typically 5% under the measured ones (in Carrier and Wei, arXiv:cond-mat/0403409), while its gaps are usually too narrow, and its spin splittings have had only one test against measurement (Sakano et al., arXiv:1205.3005)."}, "notes": ["The bands, and so the gap, were made self-consistent with spin–orbit coupling, with no atom moved.", "The crystal has an inversion, which with time reversal keeps every level twofold, so no band's spins are split.", "Coordinates of k are in the reciprocal axes of the conventional cell.", "The remaining notes are on the crystal's structure and ground state.", "Without spin–orbit coupling, a narrow gap in r²SCAN+rVV10 of a compound of Sb, Te, Hg or Tl can be too wide as well as too narrow."], "structure": {"cell": {"a": 8.104, "c": 3.979}, "sites": [["K", "2a", 0, 0, 0], ["Au", "2d", 0, 0.5, 0], ["Te", "4h", 0.1553, 0.6553, 0.5]], "relaxed_in": "r²SCAN+rVV10", "starting_structure": "a calculated one from the Alexandria database"}, "values": {"r²SCAN_gap_without_the_coupling_eV": 0.81, "r²SCAN_gap_with_the_coupling_eV": 0.73, "valence_top_at": "near k = (0, 0, 0.08)", "conduction_bottom_at": "near k = (0.4, 0.4, 0.22)", "valence_spin_splitting_meV": 0, "valence_spin_splitting_coefficient_α_eV_Å": 0, "conduction_spin_splitting_meV": 0, "conduction_spin_splitting_coefficient_α_eV_Å": 0}, "ground_state": {"method": "r²SCAN+rVV10", "program": "dft", "energy_above_hull_meV_per_atom": 0, "magnetic_order": "none"}, "notes_on_the_results": {"notes": ["Without the coupling, the valence edge at Γ has three levels within 176 meV. With it, the second pair of levels there lies 83 meV lower than the first, and the third 261 meV lower. The closest fit to one threefold level has a split-off energy of 186 meV. That doesn't count as a value, since the fit misses one of the levels by 31 meV.", "Without the coupling, the conduction edge isn't a threefold level that lies clear of the other bands, so it gets no split-off energy."]}, "run_times": {"this_property": ["r²SCAN single point, 2 runs (8 atoms): 8 s (32 k-points) and 12 s (160 k-points) on 4 vCPUs (AMD EPYC).", "r²SCAN single point with band energies, 3 runs (8 atoms, 80 k-points): from 12 s (bands at 17 k-points) to 24 s (bands at 73 k-points) on 4 vCPUs (AMD EPYC), summing to 54 s.", "r²SCAN+SOC single point with band energies (8 atoms, 72 k-points, with a search for the band edges over many further k-points): 10 s on 16 vCPUs (AMD EPYC).", "Together these used 7.6 vCPU-minutes."]}}